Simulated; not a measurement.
{"formula": "Tl2SrSnO6", "space_group": "R3", "property": "refractive index and optical absorption", "method": {"name": "r²SCAN by independent particles, moved to HSE06's gap, without excitons, local fields, phonons or spin–orbit coupling", "program": "dft", "known_error": "In our tests on 54 crystals with direct gaps over 1.2 eV, it missed the refractive index measured below the gap by 3% on average, while Abbe numbers were about a quarter too high, and absorption near the edge was often only half the measured."}, "notes": ["If p, d or f levels of Tl form a band edge, spin–orbit coupling mixes them, which can brighten a weak or forbidden transition, though not one that parity forbids.", "The onsets share the error of HSE06's gap. In our tests on 31 oxides and halides of Zn, Cd, Ga, In, Ge, Sn or Sb, HSE06's gap was nearly always narrower than the measured one, by 0.55 eV on average.", "The remaining notes are on the crystal's structure and ground state.", "The gap of an oxide of Zn, Cd, In or tetravalent Sn in r²SCAN is often half the real one."], "caution": "Some of these results are doubtful; see the notes after them.", "values": {"refractive_index_at_long_wavelengths": 2.24, "electronic_permittivity": 5.02, "refractive_index_at_589_nm": 2.56, "refractive_index_at_589_nm_by_polarisation": {"across c": 2.53, "along c": 2.63}, "birefringence_at_long_wavelengths": 0.061, "birefringence_at_589_nm": 0.094, "abbe_number": null, "onset_of_direct_absorption_at_1_per_μm_eV": 2.06, "onset_above_band_gap_eV": 0.57, "onset_of_direct_absorption_at_10_per_μm_eV": 2.6, "direct_absorption_at_589_nm_per_μm": 1.8, "efficiency_of_an_ideal_solar_cell_0.5_μm_thick_by_direct_absorption_percent": 16.7}, "structure": {"cell": {"a": 5.762, "c": 15.208}, "sites": [["Tl", "3a", 0, 0, 0], ["Tl", "3a", 0, 0, 0.4925], ["Sr", "3a", 0, 0, 0.2206], ["Sn", "3a", 0, 0, 0.7049], ["O", "9b", 0.004, 0.3604, 0.4365], ["O", "9b", 0.0265, 0.7422, 0.6136]], "relaxed_in": "r²SCAN", "starting_structure": "a calculated one from the Alexandria database"}, "ground_state": {"method": "r²SCAN", "program": "dft", "energy_above_hull_meV_per_atom": 64, "magnetic_order": "none"}, "notes_on_the_results": {"notes": ["Every transition is moved up by 0.71 eV, which makes the least direct gap 1.52 eV, as in HSE06. The band gap in HSE06 is 1.49 eV, and without phonons nothing is absorbed between the two.", "The transition across r²SCAN's least direct gap, at Γ, is weak: its Kane energy 2|p|²/m is 0.02 eV, as a mean over polarisations (0.03 across c and 0.00 along c). That is summed over the 2 transitions within about 0.03 eV of the lowest. The first transition at that point whose mean Kane energy is 1 eV or more lies 0.56 eV higher.", "Direct absorption that is under 1 per μm, but can still matter in a thick piece, begins at the least direct gap of 1.52 eV.", "The polarisations' onsets lie close together: their spread, from where one reaches 1 per μm to where all do, is 0.01 eV.", "Up to 9 eV, the mean ε₂, smoothed by 0.1 eV, has a peak of 4.2 at 5.0 eV.", "Light of 589 nm lies above the direct gap, so the index there is the real part of a complex one, which we haven't tested and which can change fast with the wavelength. The mean index rises by 0.1114 from 656 to 486 nm, for an Abbe number of 14.0, which doesn't count, since the crystal absorbs at or near those wavelengths.", "Sunlight (AM1.5G) offers 29.2 mA/cm² above the band gap of 1.49 eV, of which a film 500 nm thick on a mirror, with no reflection at its front, absorbs 15.4. With only the radiative loss of a perfect absorber with that gap, a film's efficiency would be 16.7%."]}, "run_times": {"this_property": ["HSE06 single point with band energies (10 atoms, 100 k-points, bands at 4 k-points): 57 s on 16 vCPUs (Intel Xeon).", "r²SCAN single point with independent-particle optics (10 atoms, 6×6×6 k-mesh, 80 bands, k·p interpolation between the k-points): 55 s on 4 vCPUs (Intel Xeon).", "r²SCAN single point with independent-particle optics (10 atoms, 6×6×6 k-mesh, 1 k-point for the optics, 19 empty bands): 25 s on 4 vCPUs (Intel Xeon).", "Together these used 21 vCPU-minutes."]}}